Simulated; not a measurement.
{"formula": "Zn2ZrF8", "space_group": "C2/m", "property": "spin–orbit splittings at the band edges", "method": {"name": "r²SCAN with spin–orbit coupling", "program": "dft", "known_error": "In our tests on 11 semiconductors with no atom heavier than tellurium, r²SCAN's split-off energies were typically 5% under the measured ones (in Carrier and Wei, arXiv:cond-mat/0403409), while its gaps are usually too narrow, and its spin splittings have had only one test against measurement (Sakano et al., arXiv:1205.3005)."}, "notes": ["The bands, and so the gap, were made self-consistent with spin–orbit coupling, with no atom moved.", "The crystal has an inversion, which with time reversal keeps every level twofold, so no band's spins are split.", "Coordinates of k are in the reciprocal axes of the conventional cell.", "The remaining notes are on the crystal's structure and ground state.", "The gap of a halide in r²SCAN is typically 25 to 35% too narrow, by our tests."], "values": {"r²SCAN_gap_without_the_coupling_eV": 5.36, "r²SCAN_gap_with_the_coupling_eV": 5.35, "valence_top_at": "near k = (0.63, 0, 0.44)", "conduction_bottom_at": "Γ", "valence_spin_splitting_meV": 0, "valence_spin_splitting_coefficient_α_eV_Å": 0, "conduction_spin_splitting_meV": 0, "conduction_spin_splitting_coefficient_α_eV_Å": 0}, "structure": {"cell": {"a": 9.373, "b": 6.984, "c": 4.269, "beta": 93.48}, "sites": [["Zn", "4i", 0.3813, 0, 0.7248], ["Zr", "2a", 0, 0, 0], ["F", "4i", 0.1735, 0, 0.7431], ["F", "4i", 0.4041, 0, 0.2419], ["F", "8j", 0.1009, 0.2109, 0.2482]], "relaxed_in": "r²SCAN", "starting_structure": "a calculated one from the Alexandria database"}, "ground_state": {"method": "r²SCAN", "program": "dft", "energy_above_hull_meV_per_atom": 71, "magnetic_order": "none"}, "notes_on_the_results": {"notes": ["Without the coupling, neither edge is a threefold level that lies clear of the other bands, so no split-off energy is given."]}, "run_times": {"this_property": ["r²SCAN+SOC single point with band energies (11 atoms, 72 k-points, with a search for the band edges over many further k-points): 9 s on 16 vCPUs (AMD EPYC)."]}}